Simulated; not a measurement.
{"formula": "PdH2S4O14", "space_group": "P2_1/c", "property": "dielectric response", "method": {"name": "r²SCAN+rVV10 finite displacements for the vibrations and the Born charges, by forces and Berry phases, and HSE06 perturbation theory for the electronic permittivity, at 0 K, in its magnetic order", "program": "dft", "known_error": "In our tests of this method on magnetic insulators in which HSE06 gave a value, most of them with a U, the electronic permittivity was typically 5% from the measured one (12 crystals, whose mean errors reached 10%), and the static one typically 7% (15, many measured at room temperature, whose mean errors reached 21%), but no tested crystal was molecular or hydrogen-bonded or was made of layers or chains or had a moment on a 4d or 5d metal."}, "notes": ["Perturbation theory here doesn't take r²SCAN with spin, so the electronic permittivity is HSE06's, on the same structure.", "Any group that turns in the real crystal, and would add to the static permittivity, is held here in one orientation.", "The indices and the reflectance, at normal incidence, hold well below the gap and above the vibrations, and the polarisability is by Clausius and Mossotti's relation. A single permittivity is a mean over directions, and the single index and the reflectance follow from the mean electronic permittivity. The principal indices are listed lowest first, and the birefringence is their spread.", "Tensors have x along a and y in the plane of a and b, and a Born tensor is that of the atom at its site's listed position, with a row for each direction of the field. An element's sites are numbered in the structure's order.", "The listed frequencies are harmonic, at Γ and transverse, with each degenerate set given once. Stability away from Γ wasn't calculated.", "The remaining notes are on the crystal's structure and ground state.", "Without a U, the gap in r²SCAN+rVV10 of a compound with moments on an open d shell can be several times too narrow.", "r²SCAN+rVV10 can choose the wrong magnetic order, or give one to a crystal that really has none."], "caution": "Some of these results are doubtful; see the notes after them.", "structure": {"cell": {"a": 9.184, "b": 6.803, "c": 9.066, "beta": 116.98}, "sites": [["Pd", "2a", 0, 0, 0], ["H", "4e", 0.4693, 0.2132, 0.5598], ["S", "4e", 0.2035, 0.6818, 0.8843], ["S", "4e", 0.274, 0.1355, 0.6145], ["O", "4e", 0.0686, 0.6873, 0.7188], ["O", "4e", 0.1457, 0.0033, 0.4651], ["O", "4e", 0.1667, 0.2375, 0.1479], ["O", "4e", 0.208, 0.6475, 0.4822], ["O", "4e", 0.3559, 0.2401, 0.0339], ["O", "4e", 0.3595, 0.6226, 0.898], ["O", "4e", 0.3842, 0.0133, 0.7437]], "relaxed_in": "r²SCAN+rVV10", "starting_structure": "a calculated one from the Materials Project"}, "values": {"static_permittivity": 5.0, "electronic_permittivity": 2.64, "ionic_permittivity": 2.36, "refractive_index": 1.63, "principal_refractive_indices": [1.609, 1.626, 1.644], "birefringence": 0.035, "reflectance_below_the_gap": 0.057, "electronic_polarisability_Å3_per_formula_unit": 21.3, "static_permittivity_tensor": [[4.98, 0, 0.01], [0, 5.36, 0], [0.01, 0, 4.67]], "electronic_permittivity_tensor": [[2.64, 0, -0.01], [0, 2.7, 0], [-0.01, 0, 2.59]], "born_charges_e": [{"site": "Pd", "mean": 2.48, "tensor": [[2.21, 0.04, 0.1], [-0.4, 2.78, 0.14], [-0.31, -0.2, 2.45]]}, {"site": "H", "mean": 0.97, "tensor": [[2.06, -0.45, 0.39], [-0.09, 0.4, 0.06], [0.26, 0.01, 0.45]]}, {"site": "S1", "mean": 3.84, "tensor": [[3.19, -1.1, -0.59], [0.71, 4.09, 0.53], [0.16, -0.59, 4.25]]}, {"site": "S2", "mean": 3.56, "tensor": [[3.73, -0.14, -0.68], [-0.28, 3.78, 1.06], [0.56, 0.23, 3.15]]}, {"site": "O1", "mean": -1.4, "tensor": [[-0.77, 0.17, -0.03], [-0.16, -0.89, -0.42], [-0.51, -0.13, -2.55]]}, {"site": "O2", "mean": -1.61, "tensor": [[-0.96, 0.11, 0.1], [0.25, -2.18, -1.24], [-0.01, -1.07, -1.69]]}, {"site": "O3", "mean": -1.36, "tensor": [[-1.62, -0.88, 0.1], [-1.02, -1.71, 0.14], [-0.06, 0.01, -0.75]]}, {"site": "O4", "mean": -1.46, "tensor": [[-1.17, -0.91, 0.53], [-0.56, -1.94, 0.82], [0.24, 0.48, -1.27]]}, {"site": "O5", "mean": -1.27, "tensor": [[-2.21, 0.3, 0.29], [0.27, -0.9, -0.1], [-0.03, -0.07, -0.71]]}, {"site": "O6", "mean": -1.44, "tensor": [[-2.43, 0.3, -0.14], [-0.09, -0.99, -0.04], [-0.15, 0.06, -0.91]]}, {"site": "O7", "mean": -1.06, "tensor": [[-0.92, 0.12, -0.02], [0.19, -1.08, 0.11], [-0.3, 0.37, -1.19]]}], "infrared_active_frequencies_cm-1": [55, 66, 68, 83, 91, 92, 101, 106, 120, 129, 133, 154, 157, 186, 187, 221, 222, 224, 225, 247, 260, 321, 322, 332, 336, 350, 350, 435, 436, 470, 473, 519, 522, 546, 547, 562, 566, 574, 577, 640, 642, 661, 667, 711, 716, 775, 790, 967, 967, 1067, 1067, 1152, 1164, 1209, 1220, 1247, 1254, 1283, 1285, 1388, 1394, 2942, 2958], "permittivity_that_each_adds": [0.0, 0.01, 0.01, 0.0, 0.02, 0.02, 0.01, 0.09, 0.02, 0.0, 0.03, 0.0, 0.09, 0.23, 0.04, 0.0, 0.1, 0.06, 0.22, 0.0, 0.07, 0.02, 0.01, 0.01, 0.0, 0.07, 0.02, 0.0, 0.0, 0.01, 0.0, 0.14, 0.17, 0.02, 0.07, 0.02, 0.01, 0.01, 0.0, 0.0, 0.0, 0.02, 0.0, 0.05, 0.03, 0.08, 0.12, 0.03, 0.02, 0.01, 0.02, 0.07, 0.0, 0.07, 0.03, 0.02, 0.01, 0.04, 0.0, 0.03, 0.02, 0.0, 0.07], "other_optical_frequencies_cm-1": [57, 57, 68, 77, 96, 98, 109, 112, 158, 166, 171, 177, 184, 188, 188, 209, 218, 236, 310, 314, 320, 321, 329, 330, 428, 440, 486, 488, 505, 510, 542, 547, 548, 557, 571, 583, 634, 640, 686, 690, 719, 727, 765, 774, 958, 966, 1083, 1087, 1159, 1173, 1218, 1260, 1261, 1280, 1300, 1309, 1400, 1402, 2919, 2922], "highest_polar_longitudinal_frequency_cm-1": 3072}, "ground_state": {"method": "r²SCAN+rVV10", "program": "dft", "energy_above_hull_meV_per_atom": 0, "magnetic_order": "ferromagnetic", "kind_of_order_is_decided_in_this_method": false}, "notes_on_the_results": {"notes": ["Light that passes straight through the layers has indices of 1.616 and 1.644, which differ by 0.028.", "For a field straight across the layers the static permittivity is 4.92. Of the 2.36 that the ions add to the mean permittivity, 0.23 comes from the vibration at 186 cm⁻¹ (kinetic energy 65% O, 22% Pd and 12% S) and 0.22 from that at 225 cm⁻¹ (61% O and 30% Pd). The polar vibrations' mean frequency, weighted by what each adds and taken over inverse squares, is 254 cm⁻¹. That leaves out those under 106 cm⁻¹, which together add only 0.09.", "The lowest optical vibration's kinetic energy is 48% O, 35% Pd and 17% S, and the highest one's 93% H.", "A proton lies in a short hydrogen bond, which harmonic vibrations describe poorly.", "The structure's symmetry forbids piezoelectricity.", "For comparison, the crystal was relaxed again and calculated wholly in PBEsol, with a U of 3.5 eV on Pd, without dispersion forces. Its volume there is 7.3% larger. Its gap on the k-mesh is then 1.92 eV. That gives a mean electronic permittivity of 2.86 and a static one of 5.44, with the lowest vibration at 48 cm⁻¹. That relaxation, and any run in PBEsol with phonons or Berry phases, count in this record's times, but not in its values.", "The remaining notes are on the crystal's structure and ground state.", "The magnetic order is undecided, since the lowest states are too close to rank with confidence."]}, "run_times": {"this_property": ["r²SCAN+rVV10 finite-difference Γ-point phonons with their ground state (42 atoms, 36 k-points, spin-polarised): 31 min on 16 vCPUs (Intel Xeon).", "r²SCAN+rVV10 single point with Berry-phase polarisation, 64 runs (42 atoms, 80 k-points, spin-polarised): 39 s to 3.0 min each on 16 vCPUs, summing to 94 min.", "HSE06 single point (42 atoms, 12 k-points, spin-polarised): 38 s on 16 vCPUs (AMD EPYC).", "HSE06 DFPT permittivity and Born charges with their ground state (42 atoms, 12 k-points, further k-points of its own for the field's response, spin-polarised): 15 min on 32 vCPUs (Intel Xeon).", "PBEsol+U single point (42 atoms, 24 k-points, spin-polarised): 7 s on 16 vCPUs (AMD EPYC).", "PBEsol+U relaxation, 2 runs (42 atoms, spin-polarised): 32 s (72 k-points, 2 steps) and 47 s (24 k-points, 14 steps) on 16 vCPUs (AMD EPYC).", "PBEsol+U single point with band energies, 2 runs (42 atoms, 72 k-points, spin-polarised): 28 s (bands at 23 k-points) and 75 s (bands at 54 k-points) on 16 vCPUs (AMD EPYC).", "PBEsol+U DFPT Γ-point phonons, permittivity and Born charges with their ground state (42 atoms, 36 k-points, further k-points of its own for the field's response, spin-polarised): 8.3 min on 16 vCPUs (Intel Xeon).", "Together these used 44 vCPU-hours."]}}